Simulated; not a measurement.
{"film": "amorphous In–Ga oxide (In:Ga = 1:2)", "defect": "an oxygen vacancy", "method": "Plane-wave PAW DFT in VASP 6.6.1, with the potentials In_d, Ga_d_GW, Zn, O and H, at 450 eV, in a periodic amorphous cell of about 72 metal atoms, made self-consistent at the one k-point (¼, ¼, ¼). Each run begins with a rough one in PBEsol, which in a charged cell gives a BRMIX warning, as it starts from neutral atoms. Every run is a single point at a structure that r²SCAN relaxed in our DFT code, in a cell that a learned potential had quenched. A defect's structure is a minimum from a search about one site. It needn't be the lowest there, nor its charge the stable one. The cell has one defect for about 100 O, and a uniform background cancels any charge. Its O are matched to the perfect film's by the least movement, which also names any vacant site, and a distance from the defect is from the nearest of that site and its H. r²SCAN and LAK are meta-GGAs, and HSE06 is a screened hybrid. A shift is a core electron's binding energy, as XPS sees it, less its element's mean in the perfect cell. An initial-state shift has no hole, and is that of the depth of r²SCAN's 1s level, for the metals too. A shift with the hole comes from the cost in total energy of taking an electron from one atom's O 1s, In 3d, Ga 2p or Zn 2p shell and out of the cell, while the valence electrons relax, without spin, and the atoms and the other core electrons are held. That cost less the 1s level's depth is set against its mean over eight O, or two atoms of that metal, drawn at random from the perfect cell, and the difference is added to the initial-state shift. A defect's cell is aligned with the perfect one on the levels of the half of the atoms that lie furthest from the defect. The atoms described are any hydroxyl's O, the nearest metal to any H on metal and, where electrons are trapped, the nearby metal or pair of metals whose spheres gain most s electrons in r²SCAN. Beside an H, those must also match the metals that hold the electrons in our DFT code. If that leaves no O or no metal, the most changed one is added, which is that within 4 Å whose 1s level the defect moves most, up or down. In, Ga and Zn count as bonded to O within 2.65, 2.35 and 2.5 Å, and to H within 2.45, 2.2 and 2.25, and H to O within 1.3.", "film's_making": "The film is modelled by 8 cubic, periodic and stoichiometric cells of 180 atoms, with no surface and no hydrogen of their own. A learned potential cooled each from a melt, at 10 K/ps from 1,900 to 700 K, at no pressure. r²SCAN relaxed the cells to zero pressure, though a cube keeps a shear stress of about 1 GPa, and aged them: it put a vacancy (neutral, and +2) or a proton at each O, or a hydride beside each metal atom, relaxed, undid that and relaxed again, and kept any form that was over 0.04 eV lower with no O–O or metal–metal bond. A wider search can still find lower ones. A sputtered or ALD film isn't made so, and its structure may differ.", "known_errors": "An initial-state shift can have the wrong sign beside a defect: in our first 450 or so defects, r²SCAN's hole added 0.4 to 1.0 eV at a hydroxyl, and took 0.3 to 1.0 eV from a metal with trapped electrons, 0.2 ± 0.1 from a hydride's metal and 0.1 ± 0.2 from an O beside a vacancy. Beside a charged defect that was alone, with no free carriers, the shifts would be roughly 0.2 eV higher for each positive charge and lower for each negative one, which can be 100% of them, and that isn't added. The few drawn atoms leave the zero of the shifts with a hole unsure by about 0.04 eV, or 8% of a shift of 0.5 eV. In five defects' cells, a cutoff of 600 eV or four k-points moved r²SCAN's shifts by at most 0.01 eV, or 2% of their mean size. Between gases, such shifts were within about 5% of those of PySCF with all electrons, though each metal had only two or three gases. No larger cell was tried, and no second code has repeated a film.", "lab_check": "Against hydroxyls' measured O 1s shifts in eight crystalline hydroxides and oxyhydroxides, r²SCAN's were 14% (0.16 eV) off on average, mostly too small, which passes our bar of 25%. LAK's and HSE06's were 12% off. In amorphous InGaZnO₄, ZnGa₂O₄ and ZnAl₂O₄, seven separations of O 1s from a metal's line, less the same in that metal's own oxide, were 92% (0.23 eV) off in r²SCAN, which misses that bar, though the sources themselves scatter by 0.1 to 0.3 eV. The shifts of metal–metal bonds in GaSe and InSe had the right sign and were 33% too small, but are too few for a test. No shift at a vacancy or a hydride was checked.", "series": "XPS shifts: oxygen vacancies in amorphous In–Ga oxide (In:Ga = 1:2)", "cell": {"name": "cell 1, site 140", "atoms_with_no_defect": "In24 Ga48 O108", "side_Å": 13.02, "film's_density_g/cm³": 5.82}, "charge": "0", "metals_about_the_vacant_site_in_the_perfect_film": "In2Ga2", "atoms_within_4_Å_of_the_defect_or_described_below,_by_their_numbers_in_this_cell,_xyz_in_Å": "the vacant site: 0.00 0.00 0.00; Ga 55: -0.34 -0.75 -1.55; In 5: 1.47 0.99 0.00; O 88: -1.80 -0.96 -0.26; Ga 24: -1.93 0.41 0.94; O 131: 0.63 -2.26 -0.74; O 178: -0.94 -0.18 2.33; In 23: 0.61 -1.49 2.25; O 111: -1.09 1.40 -2.15; O 130: -1.63 2.23 0.87; O 98: 2.05 0.07 2.23; O 78: 1.24 -0.70 -2.67; O 138: 2.98 -0.67 -0.43; O 150: 1.88 1.95 -1.95; Ga 33: 2.38 -2.06 -1.53; O 157: -1.65 -1.53 -2.76; In 22: -1.35 3.30 -0.88; Ga 47: 0.40 2.15 -3.01; O 133: 2.13 2.72 1.39; O 83: 2.32 -2.59 1.84", "about_this_form": ["In r²SCAN this form's highest filled level lies 0.3 to 0.7 eV under the conduction edge. ", "The film doesn't go back once this defect is undone, so its changes include a lasting rearrangement."], "atoms": [{"line": "O 1s of atom 178", "is": "the most changed O within 4 Å", "neighbours_(and_how_many_O_each_metal_has)": "Ga at 1.81 Å (4 O), Ga at 1.89 Å (6 O), In at 2.03 Å (5 O)", "from_the_defect_Å": 2.52, "in_the_perfect_film": "Ga at 1.84 Å (5 O), Ga at 1.88 Å (5 O), In at 2.04 Å (5 O)", "moved_from_there_Å": 0.25, "initial-state_shift_in_r²SCAN_eV": -0.3, "of_which_the_change_from_the_perfect_film_eV": 0.48, "shift_with_the_hole_eV": {"r²SCAN": -0.17, "LAK": -0.22, "HSE06": -0.21}}, {"line": "In 3d of atom 5", "is": "a metal with a share of the trapped electrons", "neighbours": "O at 2.21, 2.28, 2.32 and 2.48 Å; nearest metal Ga at 2.95 Å", "from_the_defect_Å": 1.77, "in_the_perfect_film": "O at 2.06, 2.15, 2.16, 2.21 and 2.23 Å; nearest metal Ga at 3.06 Å", "moved_from_there_Å": 0.46, "s_electrons_gained_in_r²SCAN": 0.24, "initial-state_shift_in_r²SCAN_eV": 0.01, "of_which_the_change_from_the_perfect_film_eV": -0.24, "shift_with_the_hole_eV": {"r²SCAN": -0.72, "LAK": -0.71, "HSE06": -0.81}}], "other_atoms_within_4_Å": {"columns": "the atom (and its neighbours), its distance from the defect in Å, its initial-state shift in r²SCAN, and the change in that from the perfect film, in eV", "rows": ["Ga 55 (4 O, was 5 O) 1.75 0.16 0.03", "O 88 (InGa2, was In2Ga) 2.06 0.07 0.41", "Ga 24 (4 O, was 5 O) 2.19 -0.28 -0.04", "O 131 (Ga3) 2.46 -0.03 -0.29", "In 23 (5 O) 2.76 -0.03 0.00", "O 111 (InGa2, was InGa3) 2.79 0.55 0.37", "O 130 (InGa2) 2.90 -0.02 0.39", "O 98 (In2Ga2) 3.03 -0.18 -0.35", "O 78 (Ga3) 3.03 -0.44 0.18", "O 138 (InGa3, was InGa2) 3.09 -0.23 -0.20", "O 150 (InGa2) 3.34 -0.50 -0.25", "Ga 33 (5 O, was 4 O) 3.50 -0.22 -0.26", "O 157 (InGa2) 3.56 0.14 -0.37", "In 22 (5 O) 3.67 0.20 0.26", "Ga 47 (4 O, was 5 O) 3.72 0.00 0.46", "O 133 (InGa2) 3.73 0.09 -0.33", "O 83 (In2Ga) 3.93 -0.26 -0.19"]}, "initial-state_shifts_in_r²SCAN_of_the_cell's_107_O": {"mean_change_from_the_perfect_film_of_the_12_within_4_Å_eV": -0.01, "greatest_eV": {"here": 0.71, "at_the_same_sites_in_the_perfect_film": 0.63}, "number_over_+0.8_eV": {"here": 0, "at_the_same_sites_in_the_perfect_film": 0}}, "mean_seconds_for_one_hole_on_16_vCPUs,_with_the_last_two_starting_from_r²SCAN's_orbitals": {"the start in PBEsol": 344, "r²SCAN": 562, "LAK": 701, "HSE06": 3854}, "run_times": ["r²SCAN ground state, with core levels and field gradients, in VASP, 2 runs (179 to 180 atoms): 533 to 870 s each on 16 vCPUs (AMD EPYC).", "single points with a core hole in r²SCAN, then LAK, then HSE06, in VASP, 2 runs (179 atoms): 5,119 to 5,808 s each on 16 vCPUs (AMD EPYC).", "LAK ground state, with core levels and field gradients, in VASP (179 atoms): 670 s on 16 vCPUs (Intel Xeon).", "HSE06 ground state, with core levels and field gradients, in VASP (179 atoms): 3,776 s on 16 vCPUs (AMD EPYC)."]}